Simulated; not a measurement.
{"formula": "In4Sn", "space_group": "C2/m", "property": "electric field gradients and quadrupole couplings", "method": {"name": "r²SCAN", "program": "dft", "known_error": "In our tests on 74 crystals, 83 quadrupole couplings of various elements lay typically 10% from the measured ones, and within 25% four times in five, though small ones can be far off."}, "notes": ["Spin–orbit coupling is left out, which can move the gradients at and beside In and Sn. In our tests it moved some heavy elements' by next to nothing, and Bi's in Bi₂Se₃ by over half.", "The remaining notes are on the crystal's structure and ground state.", "r²SCAN puts grey tin, the reference for Sn, about 0.1 eV per atom too far below white tin, the metal (against the real difference in Mehl et al., arXiv:2010.07168). So a metal's formation energy can be about 0.1 eV too high for each Sn atom, as our fit to measured intermetallics also finds, with a wide scatter. That changes its energy above the hull only where elemental Sn is a competing phase."], "caution": "Some of these results are doubtful; see the notes after them.", "structure": {"cell": {"a": 5.67, "b": 3.421, "c": 13.698, "beta": 91.51}, "sites": [["In", "4i", 0.2123, 0, 0.6001], ["In", "4i", 0.4452, 0, 0.2011], ["Sn", "2a", 0, 0, 0]], "relaxed_in": "r²SCAN", "starting_structure": "a guess, made by putting other elements into another crystal's structure, and relaxing or resizing it with learned potentials"}, "values": {"sites": null}, "ground_state": {"method": "r²SCAN", "program": "dft", "energy_above_hull_meV_per_atom": 47, "magnetic_order": "none"}, "notes_on_the_results": {"notes": ["The gradients are for atoms at rest. Vzz is the tensor's principal value of largest size, in 10²¹ V/m², and η its asymmetry. C_Q is the size of eQVzz/h, for ¹¹⁵In, which has spin 9/2 and Q = +772 mb (Stone, IAEA, INDC(NDS)-0833, 2021). A site's number counts its element's sites in the structure's order. None is given as a value, since a gradient at In didn't settle.", "The gradient at In1 didn't settle, since its Vzz of about −1.17 changes by 0.35 on a coarser mesh of k-points.", "At In2, Vzz = −1.27 at 48° to its shortest bond (to Sn) and η = 0.32, so ¹¹⁵In has C_Q = 23.7 MHz and its highest NQR line at 3.92 MHz. A coarser mesh of k-points changes it by 20%.", "By Löwdin's projections, In2's p orbital along the axis of Vzz holds 0.57 electrons, and the two across it 0.56 each on average. These counts move charge from anions to cations, so they compare only between sites with like neighbours, and to about 0.03 electron. In our tests an imbalance of under 0.2 electron followed the gradient poorly.", "Vzz at other sites: Sn −3.40. Vzz at Sn is unsure, since it changes much with the k-points.", "At another element's site that isn't called unsure, a coarser mesh of k-points may change the gradient by up to a quarter, or by 0.04 × 10²¹ V/m² where it is small."]}, "run_times": {"this_property": ["r²SCAN single point with electric field gradients, 2 runs (5 atoms): 12 s (1,440 k-points) and 17 s (3,072 k-points) on 16 vCPUs (AMD EPYC).", "r²SCAN single point (5 atoms, 768 k-points): 25 s on 4 vCPUs (AMD EPYC).", "Together these used 9.4 vCPU-minutes."]}}